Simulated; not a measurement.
{"formula": "Na3ScF6", "space_group": "P2_1/c", "property": "orbital make-up of the electronic states", "method": {"name": "r²SCAN, with Löwdin's projections of the states", "program": "our DFT code", "known_error": "In our tests on 61 crystals, our DFT code and VASP agreed within 0.05 eV on a centre and 1 point on a share nine times in ten, but another choice of orbitals often changes a share by 10 to 60% of itself, and typically moves a centre by 0.1 eV, or by 0.3 for an early metal's d and 0.7 for a metal's p."}, "notes": ["Our DFT code projects the states on free atoms' orbitals, made orthogonal by Löwdin's method, and our own script averages over energy, so counts and shares are approximate.", "A shell's centre is the mean energy of the middle 80% of its filled states, over all its element's atoms, and its marks are the means around their 10% and 90% points. Its count includes its share of the bonds, so a formally empty shell has one too.", "What a shell has below the lowest energy that is counted, as in the 2s bands of N, O and F, is left out, so its count can be short.", "Energies are from the valence-band top, and states are counted down to −12 eV. A shell may have gaps between its marks, so its centre is a mean and needn't be a level. Weight in a distant band can pull a mark far out, and the centre too.", "The shares of the highest filled and the lowest empty state are means over any states that are degenerate with them. Those within 0.3 eV can differ, since a flatter band nearby can outweigh that state.", "The rest of the states lies in shells that aren't named, such as most elements' outer s, or in no orbital, as between the atoms. At the lowest empty state it is so large that the named shells are a poor description. Most metals' empty p shells aren't projected on, so their neighbours' counts and shares take in part of that weight.", "The d shell of Sc is wide enough to take in part of the neighbours' states, so its weight in the filled states can be too high.", "The remaining notes are on the crystal's structure and ground state.", "The gap of a halide in r²SCAN is typically 25 to 35% too narrow, by our tests."], "values": {"filled_shells": {"Sc 3d": {"electrons_per_atom": 1.0, "centre_eV": -1.6, "lower_mark_eV": -1.9, "upper_mark_eV": -1.0}, "F 2p": {"electrons_per_atom": 5.7, "centre_eV": -0.86, "lower_mark_eV": -1.8, "upper_mark_eV": -0.1}}, "shares_within_0.3_eV_of_the_valence_band_top_percent": {"F 2p": 99, "the rest": 1}, "shares_within_0.3_eV_of_the_conduction_band_bottom_percent": {"Sc 3d": 89, "F 2p": 9, "the rest": 2}, "shares_of_the_highest_filled_state_percent": {"F 2p": 99}, "shares_of_the_lowest_empty_state_percent": {"Sc 3d": 32, "F 2p": 3, "the rest": 65}}, "structure": {"cell": {"a": 5.536, "b": 5.792, "c": 9.666, "beta": 123.73}, "sites": [["Na", "2a", 0, 0, 0], ["Na", "4e", 0.221, 0.0596, 0.7399], ["Sc", "2d", 0.5, 0, 0.5], ["F", "4e", 0.1474, 0.1792, 0.4455], ["F", "4e", 0.2483, 0.7137, 0.4198], ["F", "4e", 0.3966, 0.0682, 0.2681]], "relaxed_in": "r²SCAN", "starting_structure": "a measured one from the Crystallography Open Database"}, "ground_state": {"method": "r²SCAN", "program": "our DFT code", "energy_above_hull_meV_per_atom": 0, "magnetic_order": "none"}, "run_times": {"this_property": ["Our DFT code, r²SCAN single point with density of states (20 atoms, 75 k-points, 700-point k-mesh for the density of states): 30 s on 16 vCPUs (AMD EPYC)."]}}